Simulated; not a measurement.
{"material": "amorphous Mg₀.₉Sr₀.₁O₀.₇₃N₀.₁₈ on GaN", "family": "amorphous insulators on GaN and silicon carbide", "design": {"channel": "GaN", "host": "Mg", "guest": "Sr", "share": 0.1, "nitrogen": 0.2}, "what": "one periodic stack of amorphous Mg₀.₉Sr₀.₁O₀.₇₃N₀.₁₈ and GaN(0001), with two interfaces", "formula": "Ga120Mg63Sr7H18N134O58", "method": "Quenched from the melt with the learned potential PET-MAD, and partly relaxed in r²SCAN with the channel's inner planes held. The barriers use this stack's line-up, HSE06 edges for the channel, and dielectric-dependent PBE0 edges for the vibrating glass. The channel is two mirrored halves, whose backs are capped with hydrogen and face each other across a gap.", "check_against_measurements": {"summary": "Barriers for holes were compared with 18 photoemission values from three groups, mostly of simple oxides on GaN. A change of insulator within one group's values was 0.63 eV off, against 1.03 eV for predicting no change, but among the metal oxides alone it was hardly better than predicting no change. Barriers for electrons failed the same check (1.6 eV off, no better than no change), and oxynitrides, the interface's own dipole and the other properties are unchecked.", "properties": {"barrier for holes": {"bar": "missed, with an error in a change of 0.63 eV, where 0.5 was allowed and predicting no change gives 1.03", "least_change_taken_as_resolved": "0.65 eV"}}, "failed": {"barrier for electrons": "an error in a change of 1.63 eV, against a bar of 0.50 and 1.60 for predicting no change"}}, "known_limit": "Against 12 measured cases on GaN and SiC, ten of this method's conduction edges were within about 0.8 eV, as often high as low. MgO's was about 3 eV too low, and that of an oxide of Al and Ti 1.5 eV too high. So a change in the barrier for electrons between insulators was no better than predicting none.", "caveats": ["By our own rule, a cell is partly crystallised if its cations' strongest Bragg peak is over half a perfect crystal's. Glassy ones have 0.15 to 0.4 of it, and some lie between.", "The hybrid's gaps of these glasses can miss those of real films by about 2 eV either way. Silica's is 9.9 eV against a measured 8.9 (Afanas'ev and Stesmans, 2000), and MgO's barriers on GaN are 2.3 eV for holes and 0.1 for electrons, against a measured 1.2 and 2.8 (Supardan and colleagues, 2019)."], "why_null": "On GaN, this method put the conduction edge about 3 eV too low for MgO, and 1.5 eV too high for an oxide of Al and Ti, so it gives no barrier for electrons for insulators like those.", "against_photoemission": "This very pair wasn't compared. In the check's MgO on GaN, the insulator's conduction edge over the channel's valence edge is 2.91 eV below one group's measured value, and the barrier for holes is 1.12 eV above one group's measured value. Nitrogen moves the valence edge, and this design may miss by another amount.", "quench_ps": 13.8, "partly_crystallised": false, "strongest_bragg_peak_of_the_cations": 0.234, "barriers_ev": {"electrons": null, "holes": -0.458}, "r2scan_gap_at_one_k_point_ev": 0.103, "largest_force_left_ev_angstrom": 0.113, "structure_from_learned_potential": {"lattice_angstrom": [[9.567, 5.524, 0.0], [-9.567, 5.524, 0.0], [0.0, 0.0, 48.963]], "sites_fractional": [["Ga", 0.9999, 0.5033, 0.5737], ["Ga", 0.1623, 0.8492, 0.5715], ["Ga", 0.0166, 0.999, 0.5715], ["Ga", 0.1567, 0.3232, 0.5781], ["Ga", 0.3315, 0.6685, 0.5736], ["Ga", 0.311, 0.1441, 0.5741], ["Ga", 0.4954, 0.4904, 0.5667], ["Ga", 0.6647, 0.8241, 0.5747], ["Ga", 0.4987, 0.9957, 0.574], ["Ga", 0.6718, 0.3241, 0.5766], ["Ga", 0.8432, 0.6649, 0.5694], ["Ga", 0.8316, 0.1637, 0.5661], ["N", 0.1658, 0.6742, 0.5615], ["N", 0.3387, 0.9987, 0.5585], ["N", 0.1672, 0.1754, 0.5583], ["N", 0.3278, 0.4958, 0.5619], ["N", 0.5029, 0.8299, 0.5607], ["N", 0.4944, 0.3198, 0.5638], ["N", 0.6667, 0.659, 0.56], ["N", 0.8366, 0.9942, 0.5627], ["N", 0.6625, 0.1583, 0.5587], ["N", 0.8304, 0.4922, 0.5593], ["N", 0.9955, 0.8314, 0.5554], ["N", 0.9996, 0.3347, 0.5602], ["Ga", 0.1662, 0.6682, 0.5206], ["Ga", 0.3342, 0.9998, 0.5194], ["Ga", 0.1674, 0.169, 0.5195], ["Ga", 0.3301, 0.4989, 0.5203], ["Ga", 0.5002, 0.8335, 0.5205], ["Ga", 0.4995, 0.3288, 0.5205], ["Ga", 0.6681, 0.6672, 0.5193], ["Ga", 0.8342, 0.9976, 0.5198], ["Ga", 0.6642, 0.1657, 0.5192], ["Ga", 0.833, 0.498, 0.5199], ["Ga", 0.0002, 0.8334, 0.5174], ["Ga", 0.0023, 0.3354, 0.5198], ["N", 0.0, 0.5, 0.5069], ["N", 0.1667, 0.8333, 0.5069], ["N", 0.0, 0.0, 0.5069], ["N", 0.1667, 0.3333, 0.5069], ["N", 0.3333, 0.6667, 0.5069], ["N", 0.3333, 0.1667, 0.5069], ["N", 0.5, 0.5, 0.5069], ["N", 0.6667, 0.8333, 0.5069], ["N", 0.5, 0.0, 0.5069], ["N", 0.6667, 0.3333, 0.5069], ["N", 0.8333, 0.6667, 0.5069], ["N", 0.8333, 0.1667, 0.5069], ["Ga", 0.0, 0.5, 0.4669], ["Ga", 0.1667, 0.8333, 0.4669], ["Ga", 0.0, 0.0, 0.4669], ["Ga", 0.1667, 0.3333, 0.4669], ["Ga", 0.3333, 0.6667, 0.4669], ["Ga", 0.3333, 0.1667, 0.4669], ["Ga", 0.5, 0.5, 0.4669], ["Ga", 0.6667, 0.8333, 0.4669], ["Ga", 0.5, 0.0, 0.4669], ["Ga", 0.6667, 0.3333, 0.4669], ["Ga", 0.8333, 0.6667, 0.4669], ["Ga", 0.8333, 0.1667, 0.4669], ["N", 0.1667, 0.6667, 0.4539], ["N", 0.3333, 1.0, 0.4539], ["N", 0.1667, 0.1667, 0.4539], ["N", 0.3333, 0.5, 0.4539], ["N", 0.5, 0.8333, 0.4539], ["N", 0.5, 0.3333, 0.4539], ["N", 0.6667, 0.6667, 0.4539], ["N", 0.8333, 1.0, 0.4539], ["N", 0.6667, 0.1667, 0.4539], ["N", 0.8333, 0.5, 0.4539], ["N", 0.0, 0.8333, 0.4539], ["N", 1.0, 0.3333, 0.4539], ["Ga", 0.1667, 0.6667, 0.4139], ["Ga", 0.3333, 1.0, 0.4139], ["Ga", 0.1667, 0.1667, 0.4139], ["Ga", 0.3333, 0.5, 0.4139], ["Ga", 0.5, 0.8333, 0.4139], ["Ga", 0.5, 0.3333, 0.4139], ["Ga", 0.6667, 0.6667, 0.4139], ["Ga", 0.8333, 1.0, 0.4139], ["Ga", 0.6667, 0.1667, 0.4139], ["Ga", 0.8333, 0.5, 0.4139], ["Ga", 0.0, 0.8333, 0.4139], ["Ga", 1.0, 0.3333, 0.4139], ["N", 0.0, 0.5, 0.4008], ["N", 0.1667, 0.8333, 0.4008], ["N", 0.0, 0.0, 0.4008], ["N", 0.1667, 0.3333, 0.4008], ["N", 0.3333, 0.6667, 0.4008], ["N", 0.3333, 0.1667, 0.4008], ["N", 0.5, 0.5, 0.4008], ["N", 0.6667, 0.8333, 0.4008], ["N", 0.5, 0.0, 0.4008], ["N", 0.6667, 0.3333, 0.4008], ["N", 0.8333, 0.6667, 0.4008], ["N", 0.8333, 0.1667, 0.4008], ["Ga", 0.0, 0.5, 0.3609], ["Ga", 0.1667, 0.8333, 0.3609], ["Ga", 0.0, 0.0, 0.3609], ["Ga", 0.1667, 0.3333, 0.3609], ["Ga", 0.3333, 0.6667, 0.3609], ["Ga", 0.3333, 0.1667, 0.3609], ["Ga", 0.5, 0.5, 0.3609], ["Ga", 0.6667, 0.8333, 0.3609], ["Ga", 0.5, 0.0, 0.3609], ["Ga", 0.6667, 0.3333, 0.3609], ["Ga", 0.8333, 0.6667, 0.3609], ["Ga", 0.8333, 0.1667, 0.3609], ["N", 0.1667, 0.6667, 0.3478], ["N", 0.3333, 1.0, 0.3478], ["N", 0.1667, 0.1667, 0.3478], ["N", 0.3333, 0.5, 0.3478], ["N", 0.5, 0.8333, 0.3478], ["N", 0.5, 0.3333, 0.3478], ["N", 0.6667, 0.6667, 0.3478], ["N", 0.8333, 1.0, 0.3478], ["N", 0.6667, 0.1667, 0.3478], ["N", 0.8333, 0.5, 0.3478], ["N", 0.0, 0.8333, 0.3478], ["N", 1.0, 0.3333, 0.3478], ["H", 0.3333, 1.0, 0.327], ["H", 0.1667, 0.1667, 0.327], ["H", 0.3333, 0.5, 0.327], ["H", 0.5, 0.8333, 0.327], ["H", 0.6667, 0.6667, 0.327], ["H", 0.6667, 0.1667, 0.327], ["H", 0.8333, 0.5, 0.327], ["H", 0.0, 0.8333, 0.327], ["H", 1.0, 0.3333, 0.327], ["Ga", 0.9992, 0.5024, 0.0004], ["Ga", 0.1631, 0.8351, 0.0021], ["Ga", 0.9933, 0.9986, 0.0014], ["Ga", 0.1647, 0.3295, 0.9964], ["Ga", 0.3272, 0.6626, 0.0017], ["Ga", 0.3331, 0.1692, 0.0015], ["Ga", 0.4979, 0.501, 0.9981], ["Ga", 0.6601, 0.8338, 0.9991], ["Ga", 0.4951, 0.0025, 0.0026], ["Ga", 0.6662, 0.3406, 0.9989], ["Ga", 0.8299, 0.672, 0.9995], ["Ga", 0.8237, 0.1668, 0.9969], ["N", 0.1632, 0.667, 0.0138], ["N", 0.3288, 0.0013, 0.0147], ["N", 0.1631, 0.1663, 0.013], ["N", 0.3295, 0.4962, 0.0124], ["N", 0.4946, 0.8324, 0.0133], ["N", 0.5007, 0.3379, 0.0129], ["N", 0.662, 0.6684, 0.0122], ["N", 0.8258, 0.0011, 0.0125], ["N", 0.6632, 0.1724, 0.0129], ["N", 0.8326, 0.5045, 0.0122], ["N", 0.9952, 0.8335, 0.0141], ["N", 0.9973, 0.3326, 0.0114], ["Ga", 0.1662, 0.6664, 0.0536], ["Ga", 0.3328, 0.0004, 0.054], ["Ga", 0.1662, 0.1673, 0.0528], ["Ga", 0.3326, 0.4982, 0.0525], ["Ga", 0.4999, 0.833, 0.0532], ["Ga", 0.5009, 0.3345, 0.0528], ["Ga", 0.6657, 0.6668, 0.0525], ["Ga", 0.8319, 0.0005, 0.0525], ["Ga", 0.6677, 0.1684, 0.0528], ["Ga", 0.8332, 0.5005, 0.0527], ["Ga", 0.9991, 0.8332, 0.0535], ["Ga", 0.0001, 0.3325, 0.0518], ["N", 0.0, 0.5, 0.0661], ["N", 0.1667, 0.8333, 0.0661], ["N", 0.0, 0.0, 0.0661], ["N", 0.1667, 0.3333, 0.0661], ["N", 0.3333, 0.6667, 0.0661], ["N", 0.3333, 0.1667, 0.0661], ["N", 0.5, 0.5, 0.0661], ["N", 0.6667, 0.8333, 0.0661], ["N", 0.5, 0.0, 0.0661], ["N", 0.6667, 0.3333, 0.0661], ["N", 0.8333, 0.6667, 0.0661], ["N", 0.8333, 0.1667, 0.0661], ["Ga", 0.0, 0.5, 0.1061], ["Ga", 0.1667, 0.8333, 0.1061], ["Ga", 0.0, 0.0, 0.1061], ["Ga", 0.1667, 0.3333, 0.1061], ["Ga", 0.3333, 0.6667, 0.1061], ["Ga", 0.3333, 0.1667, 0.1061], ["Ga", 0.5, 0.5, 0.1061], ["Ga", 0.6667, 0.8333, 0.1061], ["Ga", 0.5, 0.0, 0.1061], ["Ga", 0.6667, 0.3333, 0.1061], ["Ga", 0.8333, 0.6667, 0.1061], ["Ga", 0.8333, 0.1667, 0.1061], ["N", 0.1667, 0.6667, 0.1192], ["N", 0.3333, 1.0, 0.1192], ["N", 0.1667, 0.1667, 0.1192], ["N", 0.3333, 0.5, 0.1192], ["N", 0.5, 0.8333, 0.1192], ["N", 0.5, 0.3333, 0.1192], ["N", 0.6667, 0.6667, 0.1192], ["N", 0.8333, 1.0, 0.1192], ["N", 0.6667, 0.1667, 0.1192], ["N", 0.8333, 0.5, 0.1192], ["N", 0.0, 0.8333, 0.1192], ["N", 1.0, 0.3333, 0.1192], ["Ga", 0.1667, 0.6667, 0.1591], ["Ga", 0.3333, 1.0, 0.1591], ["Ga", 0.1667, 0.1667, 0.1591], ["Ga", 0.3333, 0.5, 0.1591], ["Ga", 0.5, 0.8333, 0.1591], ["Ga", 0.5, 0.3333, 0.1591], ["Ga", 0.6667, 0.6667, 0.1591], ["Ga", 0.8333, 1.0, 0.1591], ["Ga", 0.6667, 0.1667, 0.1591], ["Ga", 0.8333, 0.5, 0.1591], ["Ga", 0.0, 0.8333, 0.1591], ["Ga", 1.0, 0.3333, 0.1591], ["N", 0.0, 0.5, 0.1722], ["N", 0.1667, 0.8333, 0.1722], ["N", 0.0, 0.0, 0.1722], ["N", 0.1667, 0.3333, 0.1722], ["N", 0.3333, 0.6667, 0.1722], ["N", 0.3333, 0.1667, 0.1722], ["N", 0.5, 0.5, 0.1722], ["N", 0.6667, 0.8333, 0.1722], ["N", 0.5, 0.0, 0.1722], ["N", 0.6667, 0.3333, 0.1722], ["N", 0.8333, 0.6667, 0.1722], ["N", 0.8333, 0.1667, 0.1722], ["Ga", 0.0, 0.5, 0.2122], ["Ga", 0.1667, 0.8333, 0.2122], ["Ga", 0.0, 0.0, 0.2122], ["Ga", 0.1667, 0.3333, 0.2122], ["Ga", 0.3333, 0.6667, 0.2122], ["Ga", 0.3333, 0.1667, 0.2122], ["Ga", 0.5, 0.5, 0.2122], ["Ga", 0.6667, 0.8333, 0.2122], ["Ga", 0.5, 0.0, 0.2122], ["Ga", 0.6667, 0.3333, 0.2122], ["Ga", 0.8333, 0.6667, 0.2122], ["Ga", 0.8333, 0.1667, 0.2122], ["N", 0.1667, 0.6667, 0.2252], ["N", 0.3333, 1.0, 0.2252], ["N", 0.1667, 0.1667, 0.2252], ["N", 0.3333, 0.5, 0.2252], ["N", 0.5, 0.8333, 0.2252], ["N", 0.5, 0.3333, 0.2252], ["N", 0.6667, 0.6667, 0.2252], ["N", 0.8333, 1.0, 0.2252], ["N", 0.6667, 0.1667, 0.2252], ["N", 0.8333, 0.5, 0.2252], ["N", 0.0, 0.8333, 0.2252], ["N", 1.0, 0.3333, 0.2252], ["H", 0.3333, 1.0, 0.2461], ["H", 0.1667, 0.1667, 0.2461], ["H", 0.3333, 0.5, 0.2461], ["H", 0.5, 0.8333, 0.2461], ["H", 0.6667, 0.6667, 0.2461], ["H", 0.6667, 0.1667, 0.2461], ["H", 0.8333, 0.5, 0.2461], ["H", 0.0, 0.8333, 0.2461], ["H", 1.0, 0.3333, 0.2461], ["O", 0.354, 0.1621, 0.7918], ["N", 0.2671, 0.6154, 0.7768], ["O", 0.8892, 0.352, 0.706], ["O", 0.32, 0.6594, 0.9633], ["Mg", 0.0233, 0.003, 0.8947], ["Mg", 0.3213, 0.0, 0.9461], ["N", 0.1556, 0.9976, 0.5988], ["O", 0.0061, 0.5105, 0.9608], ["O", 0.4875, 0.1418, 0.9203], ["O", 0.6378, 0.4075, 0.7004], ["N", 0.7228, 0.3125, 0.6121], ["Mg", 0.8356, 0.5908, 0.7758], ["Mg", 0.0139, 0.3401, 0.6809], ["O", 0.6439, 0.8402, 0.9605], ["Mg", 0.1022, 0.0783, 0.6978], ["Mg", 0.6593, 0.6913, 0.7746], ["O", 0.8276, 0.0315, 0.8462], ["Mg", 0.0374, 0.1667, 0.842], ["Mg", 0.4014, 0.8875, 0.8479], ["Mg", 0.4923, 0.9205, 0.6907], ["N", 0.8096, 0.169, 0.9581], ["N", 0.5173, 0.9639, 0.8144], ["O", 0.8211, 0.1705, 0.7662], ["N", 0.6075, 0.8255, 0.7557], ["Mg", 0.3277, 0.5011, 0.9466], ["Mg", 0.114, 0.6626, 0.7719], ["Mg", 0.8269, 0.0046, 0.9479], ["Mg", 0.4696, 0.8355, 0.9513], ["O", 0.151, 0.1991, 0.7574], ["O", 0.6723, 0.3597, 0.9593], ["O", 0.7535, 0.6291, 0.7428], ["O", 0.8556, 0.7848, 0.7864], ["Mg", 0.7188, 0.9141, 0.8804], ["Mg", 0.4887, 0.3264, 0.9422], ["O", 0.8432, 0.3128, 0.8212], ["Sr", 0.0273, 0.354, 0.7445], ["O", 0.6591, 0.7812, 0.6116], ["Mg", 0.3942, 0.6868, 0.7423], ["Mg", 0.2049, 0.2, 0.7978], ["Mg", 0.8679, 0.7494, 0.682], ["Mg", 0.7143, 0.837, 0.719], ["Mg", 0.351, 0.7068, 0.8912], ["N", 0.5158, 0.1063, 0.6745], ["O", 0.8526, 0.2044, 0.6567], ["O", 0.4031, 0.5394, 0.7202], ["O", 0.6914, 0.4094, 0.79], ["O", 0.9271, 0.9113, 0.7121], ["O", 0.3323, 0.6657, 0.6114], ["O", 0.232, 0.7119, 0.8623], ["Mg", 0.2647, 0.0994, 0.7528], ["O", 0.2116, 0.8371, 0.6539], ["Mg", 0.9779, 0.7886, 0.7334], ["Mg", 0.7972, 0.742, 0.6262], ["Mg", 0.1764, 0.0198, 0.8503], ["N", 0.1483, 0.8646, 0.7605], ["Sr", 0.9068, 0.012, 0.7676], ["Mg", 0.1555, 0.8104, 0.8885], ["N", 0.1624, 0.321, 0.9568], ["O", 0.1406, 0.2785, 0.6985], ["Mg", 0.8398, 0.492, 0.717], ["Sr", 0.806, 0.8001, 0.8335], ["Mg", 0.4855, 0.665, 0.6316], ["Mg", 0.6099, 0.5045, 0.67], ["Mg", 0.6418, 0.0324, 0.7467], ["O", 0.9826, 0.6797, 0.7007], ["O", 0.7607, 0.5416, 0.8542], ["Mg", 0.7947, 0.4594, 0.8248], ["Mg", 0.049, 0.8475, 0.7967], ["Mg", 0.0084, 0.8375, 0.9449], ["O", 0.4816, 0.7912, 0.6596], ["Mg", 0.7284, 0.1892, 0.6899], ["Sr", 0.6598, 0.6807, 0.9299], ["O", 0.0186, 0.8539, 0.8685], ["O", 0.9292, 0.5, 0.7558], ["Mg", 0.4556, 0.9911, 0.8978], ["Mg", 0.4188, 0.0242, 0.7887], ["Mg", 0.8463, 0.5129, 0.6255], ["Mg", 0.8595, 0.6768, 0.8821], ["O", 0.9693, 0.6748, 0.9151], ["O", 0.9885, 0.6394, 0.8057], ["Mg", 0.1551, 0.6863, 0.6849], ["O", 0.338, 0.17, 0.9638], ["O", 0.9847, 0.9879, 0.9635], ["Mg", 0.0746, 0.8437, 0.6299], ["Mg", 0.5845, 0.1558, 0.6357], ["Mg", 0.2601, 0.3509, 0.8965], ["Mg", 0.5756, 0.5124, 0.7244], ["O", 0.3266, 0.5413, 0.907], ["Sr", 0.7484, 0.9535, 0.6598], ["O", 0.0735, 0.0225, 0.8164], ["N", 0.5359, 0.6303, 0.8094], ["O", 0.4348, 0.3539, 0.9044], ["Mg", 0.2577, 0.3335, 0.6633], ["Mg", 0.3338, 0.1515, 0.896], ["Mg", 0.4407, 0.6327, 0.6852], ["O", 0.4364, 0.4999, 0.6548], ["Mg", 0.7206, 0.1033, 0.8261], ["O", 0.8341, 0.6806, 0.9616], ["Mg", 0.636, 0.1715, 0.9482], ["O", 0.7825, 0.6013, 0.651], ["O", 0.9421, 0.9019, 0.6463], ["Mg", 0.8044, 0.3215, 0.7816], ["O", 0.6951, 0.7192, 0.8798], ["N", 0.1672, 0.1758, 0.8732], ["N", 0.6867, 0.9981, 0.7058], ["O", 0.3271, 0.0005, 0.8699], ["O", 0.2117, 0.1391, 0.6607], ["O", 0.0099, 0.4985, 0.6117], ["Mg", 0.2814, 0.342, 0.7295], ["Mg", 0.4908, 0.2088, 0.7134], ["Mg", 0.1604, 0.1417, 0.9501], ["O", 0.4828, 0.0013, 0.965], ["O", 0.6577, 0.6919, 0.6891], ["O", 0.1659, 0.0054, 0.921], ["Mg", 0.3695, 0.8376, 0.6348], ["N", 0.1097, 0.292, 0.616], ["O", 0.9152, 0.6956, 0.6047], ["O", 0.4378, 0.3221, 0.7398], ["Mg", 0.5212, 0.2871, 0.7714], ["O", 0.3142, 0.8214, 0.9191], ["Mg", 0.1725, 0.505, 0.6285], ["Sr", 0.0975, 0.5213, 0.8298], ["Mg", 0.9044, 0.2925, 0.622], ["O", 0.1736, 0.3373, 0.817], ["Mg", 0.306, 0.0352, 0.6718], ["Mg", 0.3061, 0.9144, 0.7327], ["Mg", 0.0931, 0.0993, 0.6295], ["Mg", 0.1688, 0.6826, 0.9461], ["O", 0.2625, 0.0541, 0.7112], ["O", 0.5278, 0.8867, 0.8801], ["Mg", 0.3326, 0.5042, 0.7992], ["Sr", 0.5322, 0.5012, 0.858], ["O", 0.8458, 0.9552, 0.9113], ["O", 0.4865, 0.9939, 0.611], ["Mg", 0.8526, 0.5296, 0.9463], ["Mg", 0.9926, 0.3319, 0.9521], ["O", 0.3258, 0.7746, 0.711], ["O", 0.1648, 0.5219, 0.6674], ["N", 0.4879, 0.0906, 0.749], ["O", 0.4934, 0.4962, 0.9601], ["Mg", 0.4947, 0.7898, 0.7951], ["O", 0.1625, 0.835, 0.9645]]}, "structure_after_r2scan": {"lattice_angstrom": [[9.567, 5.524, 0.0], [-9.567, 5.524, 0.0], [0.0, 0.0, 48.963]], "sites_fractional": [["Ga", 0.0051, 0.5043, 0.5739], ["Ga", 0.1663, 0.8499, 0.572], ["Ga", 0.0209, 0.0006, 0.5721], ["Ga", 0.1618, 0.3248, 0.5779], ["Ga", 0.3374, 0.6705, 0.5739], ["Ga", 0.3153, 0.1451, 0.5743], ["Ga", 0.4994, 0.4923, 0.5676], ["Ga", 0.6704, 0.8256, 0.5751], ["Ga", 0.5029, 0.9979, 0.5741], ["Ga", 0.677, 0.3259, 0.577], ["Ga", 0.8474, 0.6671, 0.57], ["Ga", 0.8346, 0.1652, 0.5691], ["N", 0.171, 0.6756, 0.5617], ["N", 0.3416, 0.9991, 0.5585], ["N", 0.171, 0.1753, 0.5583], ["N", 0.3319, 0.4978, 0.5616], ["N", 0.5079, 0.8318, 0.561], ["N", 0.4982, 0.3212, 0.5638], ["N", 0.6709, 0.6604, 0.5601], ["N", 0.8408, 0.9957, 0.5627], ["N", 0.6664, 0.1602, 0.559], ["N", 0.8356, 0.4948, 0.5595], ["N", 0.0004, 0.8335, 0.5557], ["N", 0.0034, 0.3355, 0.5603], ["Ga", 0.1669, 0.6685, 0.5209], ["Ga", 0.3347, 1.0, 0.5196], ["Ga", 0.1676, 0.1689, 0.5197], ["Ga", 0.3306, 0.4989, 0.5206], ["Ga", 0.501, 0.8339, 0.5208], ["Ga", 0.4997, 0.3288, 0.521], ["Ga", 0.6684, 0.6674, 0.5196], ["Ga", 0.8346, 0.9985, 0.5206], ["Ga", 0.6653, 0.1656, 0.5198], ["Ga", 0.8335, 0.4983, 0.5202], ["Ga", 0.0005, 0.8337, 0.5178], ["Ga", 0.0017, 0.3347, 0.5202], ["N", 0.0, 0.5, 0.5069], ["N", 0.1667, 0.8333, 0.5069], ["N", 0.0, 0.0, 0.5069], ["N", 0.1667, 0.3333, 0.5069], ["N", 0.3333, 0.6667, 0.5069], ["N", 0.3333, 0.1667, 0.5069], ["N", 0.5, 0.5, 0.5069], ["N", 0.6667, 0.8333, 0.5069], ["N", 0.5, 0.0, 0.5069], ["N", 0.6667, 0.3333, 0.5069], ["N", 0.8333, 0.6667, 0.5069], ["N", 0.8333, 0.1667, 0.5069], ["Ga", 0.0, 0.5, 0.4669], ["Ga", 0.1667, 0.8333, 0.4669], ["Ga", 0.0, 0.0, 0.4669], ["Ga", 0.1667, 0.3333, 0.4669], ["Ga", 0.3333, 0.6667, 0.4669], ["Ga", 0.3333, 0.1667, 0.4669], ["Ga", 0.5, 0.5, 0.4669], ["Ga", 0.6667, 0.8333, 0.4669], ["Ga", 0.5, 0.0, 0.4669], ["Ga", 0.6667, 0.3333, 0.4669], ["Ga", 0.8333, 0.6667, 0.4669], ["Ga", 0.8333, 0.1667, 0.4669], ["N", 0.1667, 0.6667, 0.4539], ["N", 0.3333, 1.0, 0.4539], ["N", 0.1667, 0.1667, 0.4539], ["N", 0.3333, 0.5, 0.4539], ["N", 0.5, 0.8333, 0.4539], ["N", 0.5, 0.3333, 0.4539], ["N", 0.6667, 0.6667, 0.4539], ["N", 0.8333, 1.0, 0.4539], ["N", 0.6667, 0.1667, 0.4539], ["N", 0.8333, 0.5, 0.4539], ["N", 0.0, 0.8333, 0.4539], ["N", 1.0, 0.3333, 0.4539], ["Ga", 0.1667, 0.6667, 0.4139], ["Ga", 0.3333, 1.0, 0.4139], ["Ga", 0.1667, 0.1667, 0.4139], ["Ga", 0.3333, 0.5, 0.4139], ["Ga", 0.5, 0.8333, 0.4139], ["Ga", 0.5, 0.3333, 0.4139], ["Ga", 0.6667, 0.6667, 0.4139], ["Ga", 0.8333, 1.0, 0.4139], ["Ga", 0.6667, 0.1667, 0.4139], ["Ga", 0.8333, 0.5, 0.4139], ["Ga", 0.0, 0.8333, 0.4139], ["Ga", 1.0, 0.3333, 0.4139], ["N", 0.0, 0.5, 0.4008], ["N", 0.1667, 0.8333, 0.4008], ["N", 0.0, 0.0, 0.4008], ["N", 0.1667, 0.3333, 0.4008], ["N", 0.3333, 0.6667, 0.4008], ["N", 0.3333, 0.1667, 0.4008], ["N", 0.5, 0.5, 0.4008], ["N", 0.6667, 0.8333, 0.4008], ["N", 0.5, 0.0, 0.4008], ["N", 0.6667, 0.3333, 0.4008], ["N", 0.8333, 0.6667, 0.4008], ["N", 0.8333, 0.1667, 0.4008], ["Ga", 0.0, 0.5, 0.3609], ["Ga", 0.1667, 0.8333, 0.3609], ["Ga", 0.0, 0.0, 0.3609], ["Ga", 0.1667, 0.3333, 0.3609], ["Ga", 0.3333, 0.6667, 0.3609], ["Ga", 0.3333, 0.1667, 0.3609], ["Ga", 0.5, 0.5, 0.3609], ["Ga", 0.6667, 0.8333, 0.3609], ["Ga", 0.5, 0.0, 0.3609], ["Ga", 0.6667, 0.3333, 0.3609], ["Ga", 0.8333, 0.6667, 0.3609], ["Ga", 0.8333, 0.1667, 0.3609], ["N", 0.1667, 0.6667, 0.3478], ["N", 0.3333, 1.0, 0.3478], ["N", 0.1667, 0.1667, 0.3478], ["N", 0.3333, 0.5, 0.3478], ["N", 0.5, 0.8333, 0.3478], ["N", 0.5, 0.3333, 0.3478], ["N", 0.6667, 0.6667, 0.3478], ["N", 0.8333, 1.0, 0.3478], ["N", 0.6667, 0.1667, 0.3478], ["N", 0.8333, 0.5, 0.3478], ["N", 0.0, 0.8333, 0.3478], ["N", 1.0, 0.3333, 0.3478], ["H", 0.3333, 1.0, 0.327], ["H", 0.1667, 0.1667, 0.327], ["H", 0.3333, 0.5, 0.327], ["H", 0.5, 0.8333, 0.327], ["H", 0.6667, 0.6667, 0.327], ["H", 0.6667, 0.1667, 0.327], ["H", 0.8333, 0.5, 0.327], ["H", 0.0, 0.8333, 0.327], ["H", 1.0, 0.3333, 0.327], ["Ga", 0.0016, 0.5037, 0.0005], ["Ga", 0.1651, 0.8363, 0.002], ["Ga", 0.9963, 0.9998, 0.0017], ["Ga", 0.1664, 0.3309, 0.9971], ["Ga", 0.3283, 0.6651, 0.0017], ["Ga", 0.3357, 0.1704, 0.0019], ["Ga", 0.4996, 0.5017, 0.9989], ["Ga", 0.6612, 0.8339, 0.9988], ["Ga", 0.4969, 0.003, 0.0028], ["Ga", 0.669, 0.3423, 0.9995], ["Ga", 0.8319, 0.6736, 0.999], ["Ga", 0.8261, 0.1668, 0.9972], ["N", 0.1646, 0.6684, 0.014], ["N", 0.3308, 0.0021, 0.0148], ["N", 0.1657, 0.1675, 0.0134], ["N", 0.3316, 0.4987, 0.0127], ["N", 0.4969, 0.8336, 0.0135], ["N", 0.503, 0.3389, 0.0133], ["N", 0.6645, 0.6696, 0.0123], ["N", 0.8275, 0.0008, 0.0126], ["N", 0.6652, 0.1733, 0.013], ["N", 0.8353, 0.5067, 0.0123], ["N", 0.9971, 0.8339, 0.014], ["N", 0.9987, 0.3337, 0.0118], ["Ga", 0.1662, 0.6666, 0.0535], ["Ga", 0.3328, 0.0003, 0.0539], ["Ga", 0.1664, 0.1674, 0.0529], ["Ga", 0.3328, 0.4987, 0.0525], ["Ga", 0.5002, 0.833, 0.0532], ["Ga", 0.5011, 0.3346, 0.053], ["Ga", 0.6663, 0.6671, 0.0524], ["Ga", 0.8318, 0.0003, 0.0525], ["Ga", 0.6677, 0.1685, 0.0528], ["Ga", 0.8337, 0.5012, 0.0526], ["Ga", 0.9991, 0.833, 0.0533], ["Ga", 0.0001, 0.3327, 0.0519], ["N", 0.0, 0.5, 0.0661], ["N", 0.1667, 0.8333, 0.0661], ["N", 0.0, 0.0, 0.0661], ["N", 0.1667, 0.3333, 0.0661], ["N", 0.3333, 0.6667, 0.0661], ["N", 0.3333, 0.1667, 0.0661], ["N", 0.5, 0.5, 0.0661], ["N", 0.6667, 0.8333, 0.0661], ["N", 0.5, 0.0, 0.0661], ["N", 0.6667, 0.3333, 0.0661], ["N", 0.8333, 0.6667, 0.0661], ["N", 0.8333, 0.1667, 0.0661], ["Ga", 0.0, 0.5, 0.1061], ["Ga", 0.1667, 0.8333, 0.1061], ["Ga", 0.0, 0.0, 0.1061], ["Ga", 0.1667, 0.3333, 0.1061], ["Ga", 0.3333, 0.6667, 0.1061], ["Ga", 0.3333, 0.1667, 0.1061], ["Ga", 0.5, 0.5, 0.1061], ["Ga", 0.6667, 0.8333, 0.1061], ["Ga", 0.5, 0.0, 0.1061], ["Ga", 0.6667, 0.3333, 0.1061], ["Ga", 0.8333, 0.6667, 0.1061], ["Ga", 0.8333, 0.1667, 0.1061], ["N", 0.1667, 0.6667, 0.1192], ["N", 0.3333, 1.0, 0.1192], ["N", 0.1667, 0.1667, 0.1192], ["N", 0.3333, 0.5, 0.1192], ["N", 0.5, 0.8333, 0.1192], ["N", 0.5, 0.3333, 0.1192], ["N", 0.6667, 0.6667, 0.1192], ["N", 0.8333, 1.0, 0.1192], ["N", 0.6667, 0.1667, 0.1192], ["N", 0.8333, 0.5, 0.1192], ["N", 0.0, 0.8333, 0.1192], ["N", 1.0, 0.3333, 0.1192], ["Ga", 0.1667, 0.6667, 0.1591], ["Ga", 0.3333, 1.0, 0.1591], ["Ga", 0.1667, 0.1667, 0.1591], ["Ga", 0.3333, 0.5, 0.1591], ["Ga", 0.5, 0.8333, 0.1591], ["Ga", 0.5, 0.3333, 0.1591], ["Ga", 0.6667, 0.6667, 0.1591], ["Ga", 0.8333, 1.0, 0.1591], ["Ga", 0.6667, 0.1667, 0.1591], ["Ga", 0.8333, 0.5, 0.1591], ["Ga", 0.0, 0.8333, 0.1591], ["Ga", 1.0, 0.3333, 0.1591], ["N", 0.0, 0.5, 0.1722], ["N", 0.1667, 0.8333, 0.1722], ["N", 0.0, 0.0, 0.1722], ["N", 0.1667, 0.3333, 0.1722], ["N", 0.3333, 0.6667, 0.1722], ["N", 0.3333, 0.1667, 0.1722], ["N", 0.5, 0.5, 0.1722], ["N", 0.6667, 0.8333, 0.1722], ["N", 0.5, 0.0, 0.1722], ["N", 0.6667, 0.3333, 0.1722], ["N", 0.8333, 0.6667, 0.1722], ["N", 0.8333, 0.1667, 0.1722], ["Ga", 0.0, 0.5, 0.2122], ["Ga", 0.1667, 0.8333, 0.2122], ["Ga", 0.0, 0.0, 0.2122], ["Ga", 0.1667, 0.3333, 0.2122], ["Ga", 0.3333, 0.6667, 0.2122], ["Ga", 0.3333, 0.1667, 0.2122], ["Ga", 0.5, 0.5, 0.2122], ["Ga", 0.6667, 0.8333, 0.2122], ["Ga", 0.5, 0.0, 0.2122], ["Ga", 0.6667, 0.3333, 0.2122], ["Ga", 0.8333, 0.6667, 0.2122], ["Ga", 0.8333, 0.1667, 0.2122], ["N", 0.1667, 0.6667, 0.2252], ["N", 0.3333, 1.0, 0.2252], ["N", 0.1667, 0.1667, 0.2252], ["N", 0.3333, 0.5, 0.2252], ["N", 0.5, 0.8333, 0.2252], ["N", 0.5, 0.3333, 0.2252], ["N", 0.6667, 0.6667, 0.2252], ["N", 0.8333, 1.0, 0.2252], ["N", 0.6667, 0.1667, 0.2252], ["N", 0.8333, 0.5, 0.2252], ["N", 0.0, 0.8333, 0.2252], ["N", 1.0, 0.3333, 0.2252], ["H", 0.3333, 1.0, 0.2461], ["H", 0.1667, 0.1667, 0.2461], ["H", 0.3333, 0.5, 0.2461], ["H", 0.5, 0.8333, 0.2461], ["H", 0.6667, 0.6667, 0.2461], ["H", 0.6667, 0.1667, 0.2461], ["H", 0.8333, 0.5, 0.2461], ["H", 0.0, 0.8333, 0.2461], ["H", 1.0, 0.3333, 0.2461], ["O", 0.3821, 0.1695, 0.7927], ["N", 0.3053, 0.636, 0.7795], ["O", 0.9075, 0.3614, 0.7063], ["O", 0.319, 0.6635, 0.9637], ["Mg", 0.0408, 0.0148, 0.8943], ["Mg", 0.3269, 0.0036, 0.9458], ["N", 0.1627, 0.0007, 0.5994], ["O", 0.0093, 0.5111, 0.9613], ["O", 0.4968, 0.1487, 0.9212], ["O", 0.6594, 0.4161, 0.7009], ["N", 0.7315, 0.3164, 0.6125], ["Mg", 0.8649, 0.5965, 0.7769], ["Mg", 0.0306, 0.3477, 0.6808], ["O", 0.6449, 0.8382, 0.9603], ["Mg", 0.1226, 0.0883, 0.699], ["Mg", 0.6892, 0.6998, 0.7747], ["O", 0.8542, 0.0409, 0.8478], ["Mg", 0.0636, 0.182, 0.8419], ["Mg", 0.4264, 0.8993, 0.848], ["Mg", 0.5145, 0.9315, 0.6909], ["N", 0.8135, 0.1672, 0.9586], ["N", 0.5474, 0.976, 0.8151], ["O", 0.8479, 0.1777, 0.7668], ["N", 0.6379, 0.8355, 0.7566], ["Mg", 0.3297, 0.5044, 0.9483], ["Mg", 0.1463, 0.6732, 0.7723], ["Mg", 0.8305, 0.0015, 0.9478], ["Mg", 0.4706, 0.8366, 0.9505], ["O", 0.1783, 0.2092, 0.7581], ["O", 0.6789, 0.3626, 0.9604], ["O", 0.7797, 0.6266, 0.7439], ["O", 0.8849, 0.7923, 0.7867], ["Mg", 0.7378, 0.9183, 0.8803], ["Mg", 0.4965, 0.3294, 0.9431], ["O", 0.8839, 0.3233, 0.8226], ["Sr", 0.0478, 0.356, 0.743], ["O", 0.6721, 0.7842, 0.6121], ["Mg", 0.4232, 0.6988, 0.7435], ["Mg", 0.2334, 0.2094, 0.798], ["Mg", 0.8915, 0.7595, 0.6834], ["Mg", 0.7402, 0.8529, 0.7192], ["Mg", 0.3722, 0.7174, 0.8915], ["N", 0.5325, 0.1148, 0.675], ["O", 0.8723, 0.2137, 0.657], ["O", 0.4287, 0.5488, 0.7215], ["O", 0.7229, 0.4145, 0.7921], ["O", 0.9522, 0.9207, 0.7142], ["O", 0.3442, 0.6691, 0.6118], ["O", 0.2568, 0.7231, 0.8625], ["Mg", 0.296, 0.112, 0.7533], ["O", 0.227, 0.8438, 0.6546], ["Mg", 0.0081, 0.7995, 0.7345], ["Mg", 0.8118, 0.7486, 0.6277], ["Mg", 0.1975, 0.0311, 0.8505], ["N", 0.1792, 0.8744, 0.7615], ["Sr", 0.9343, 0.0192, 0.7677], ["Mg", 0.1776, 0.8201, 0.8878], ["N", 0.1655, 0.3229, 0.958], ["O", 0.1604, 0.289, 0.6999], ["Mg", 0.8616, 0.5027, 0.7183], ["Sr", 0.8302, 0.8112, 0.8332], ["Mg", 0.4983, 0.6695, 0.6322], ["Mg", 0.6324, 0.5151, 0.671], ["Mg", 0.6687, 0.0429, 0.7467], ["O", 0.0077, 0.6899, 0.7021], ["O", 0.7901, 0.5425, 0.8564], ["Mg", 0.8356, 0.472, 0.8264], ["Mg", 0.0778, 0.8567, 0.7971], ["Mg", 0.0129, 0.843, 0.9441], ["O", 0.4998, 0.7992, 0.66], ["Mg", 0.7469, 0.1995, 0.6896], ["Sr", 0.65, 0.6717, 0.9281], ["O", 0.04, 0.8645, 0.8692], ["O", 0.9624, 0.5078, 0.7574], ["Mg", 0.4742, 0.0027, 0.8981], ["Mg", 0.4428, 0.0277, 0.7885], ["Mg", 0.8591, 0.5174, 0.6258], ["Mg", 0.8818, 0.6865, 0.8829], ["O", 0.9926, 0.6808, 0.9164], ["O", 0.0179, 0.6494, 0.807], ["Mg", 0.1765, 0.6928, 0.6854], ["O", 0.3433, 0.1728, 0.9645], ["O", 0.9909, 0.9908, 0.9642], ["Mg", 0.0886, 0.8493, 0.6307], ["Mg", 0.5905, 0.1607, 0.6357], ["Mg", 0.2879, 0.3697, 0.8954], ["Mg", 0.6003, 0.5199, 0.7256], ["O", 0.3491, 0.5557, 0.9093], ["Sr", 0.7667, 0.9641, 0.6597], ["O", 0.0973, 0.0328, 0.8167], ["N", 0.5709, 0.6412, 0.8105], ["O", 0.4571, 0.368, 0.9052], ["Mg", 0.2782, 0.3456, 0.665], ["Mg", 0.3505, 0.1634, 0.8961], ["Mg", 0.4698, 0.6472, 0.6867], ["O", 0.4584, 0.5097, 0.6564], ["Mg", 0.7505, 0.1143, 0.8267], ["O", 0.8363, 0.683, 0.961], ["Mg", 0.6414, 0.174, 0.949], ["O", 0.8059, 0.6101, 0.6524], ["O", 0.9589, 0.9092, 0.6475], ["Mg", 0.8401, 0.3317, 0.783], ["O", 0.7141, 0.7218, 0.8795], ["N", 0.1902, 0.1889, 0.8739], ["N", 0.7108, 0.0098, 0.7054], ["O", 0.3477, 0.0114, 0.8703], ["O", 0.2293, 0.1498, 0.6613], ["O", 0.0199, 0.5012, 0.6118], ["Mg", 0.3074, 0.3512, 0.7304], ["Mg", 0.5142, 0.2177, 0.7135], ["Mg", 0.1659, 0.1454, 0.9502], ["O", 0.4871, 0.0027, 0.9654], ["O", 0.6828, 0.704, 0.6901], ["O", 0.1776, 0.0148, 0.9214], ["Mg", 0.3829, 0.8415, 0.6354], ["N", 0.1212, 0.2963, 0.616], ["O", 0.9239, 0.6994, 0.605], ["O", 0.4634, 0.3306, 0.7414], ["Mg", 0.5527, 0.2951, 0.7724], ["O", 0.3275, 0.8304, 0.9192], ["Mg", 0.1829, 0.5076, 0.6284], ["Sr", 0.1395, 0.5377, 0.8285], ["Mg", 0.916, 0.294, 0.6216], ["O", 0.2127, 0.3519, 0.8179], ["Mg", 0.3233, 0.0441, 0.6722], ["Mg", 0.3314, 0.9239, 0.7327], ["Mg", 0.1102, 0.1081, 0.63], ["Mg", 0.1666, 0.6866, 0.9443], ["O", 0.2842, 0.0644, 0.7117], ["O", 0.549, 0.8964, 0.8819], ["Mg", 0.3696, 0.5164, 0.7989], ["Sr", 0.5635, 0.5028, 0.8553], ["O", 0.862, 0.9554, 0.9118], ["O", 0.4911, 0.9981, 0.6112], ["Mg", 0.8587, 0.5333, 0.9465], ["Mg", 0.9955, 0.3319, 0.9521], ["O", 0.3501, 0.7816, 0.7115], ["O", 0.1812, 0.5273, 0.6673], ["N", 0.5131, 0.0991, 0.749], ["O", 0.4947, 0.496, 0.9612], ["Mg", 0.524, 0.8004, 0.7956], ["O", 0.1661, 0.8385, 0.9645]]}, "definitions": "The barrier for holes is the channel's valence edge less the insulator's, and that for electrons is the insulator's conduction edge less the channel's. By our own rule, the glass's valence edge passes over one filled level for every 20 anions, which in oxides usually puts it 0.2 to 0.7 eV under the highest, and with nitrogen can put it further. Its conduction edge passes over up to as many empty levels that are spread over fewer than ten atoms.", "run_times": ["r²SCAN and HSE06 on the channel's crystal (4 atoms): 11 s on 16 vCPUs (Intel Xeon).", "melt, quench and vibrations of the glass with PET-MAD, 6 runs (132 atoms): 2,327 to 2,638 s each on 4 vCPUs (AMD EPYC).", "r²SCAN relaxation of the glass in the DFT code, 6 runs (132 atoms): 202 to 962 s each on 16 vCPUs (AMD EPYC, Intel Xeon).", "levels of the glass in the DFT code, once with HSE06 and twice with dielectric-dependent PBE0, 6 runs (132 atoms): 312 to 598 s each on 16 vCPUs (AMD EPYC, Intel Xeon).", "melt and quench of the insulator on the channel with PET-MAD, 10 runs (310 atoms): 748 to 3,201 s each on 16 vCPUs (AMD EPYC, Intel Xeon).", "r²SCAN relaxation of the stack in the DFT code, 10 runs (400 atoms): 369 to 1,045 s each on 16 vCPUs (AMD EPYC)."]}